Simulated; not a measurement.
{"formula": "In2VF6", "space_group": "P2_1/c", "property": "surface energy and band edges", "of": {"face": "(0 0 1)", "terminations": ["half a plane of F, with half a plane of In at 0.10 Å and In at 0.56 Å beneath it as cut", "half a plane of In, with half a plane of F at 0.10 Å and F at 0.20 Å beneath it as cut"]}, "method": {"name": "r²SCAN on a slab", "program": "dft"}, "notes": ["The cut isn't flat, but goes round some atoms.", "The cut breaks 10.1 In–F (2.25 to 2.47 Å), 1.1 In–In (3.04 Å) and 1.1 V–F (1.91 Å) bonds per nm², for the two new faces together.", "The slab's two sides differ, so its energy and stress are their means, and any pair of numbers is in the order of the terminations.", "The slab is bare and stoichiometric. A learned potential (PET-OMat) chose its cut and starting positions, from which r²SCAN relaxed it, with its middle held.", "The remaining notes are on the crystal's structure and ground state.", "r²SCAN can choose the wrong magnetic order, or give one to a crystal that really has none."], "caution": "Some of these results are doubtful; see the notes after them.", "values": {"mean_surface_energy_J_per_m2": null, "ionisation_energy_eV": null, "electron_affinity_eV": null}, "structure": {"cell": {"a": 5.851, "b": 7.597, "c": 8.678, "beta": 127.64}, "sites": [["In", "4e", 0.2199, 0.0347, 0.7165], ["V", "2a", 0, 0, 0], ["F", "4e", 0.0531, 0.6393, 0.7022], ["F", "4e", 0.2571, 0.1733, 0.1866], ["F", "4e", 0.3291, 0.5989, 0.5148]], "relaxed_in": "r²SCAN", "starting_structure": "a calculated one from the Alexandria database", "slab": {"atoms": 72, "thickness_A": 13.7, "surface_cell": {"a": 7.6, "b": 11.7, "gamma": 90.0}}}, "ground_state": {"method": "r²SCAN", "program": "dft", "energy_above_hull_meV_per_atom": 93, "magnetic_order": "antiferromagnetic"}, "notes_on_the_results": {"notes": ["More than 3.5 Å below the face, neighbouring atoms move 0.5 Å against each other as the slab relaxes, so it may no longer be a piece of this crystal. So its figures are unreliable, and none is given as a value.", "In r²SCAN+U (U = 1 eV on V) the crystal has a gap of 0.45 eV. Here it's relaxed and cut without the U, which our slabs keep only for closed shells, or for magnets with a clear gap. The slab's d or f electrons may still have settled in other orbitals than the crystal's, which isn't checked directly.", "The remaining notes are on the crystal's structure and ground state.", "Without a U, the gap in r²SCAN of a compound with moments on an open d shell can be several times too narrow."], "on_the_method": {"known_error": "None applies, since it gives no value."}}, "run_times": {"this_property": ["The learned potential PET-OMat, first guess at the structure, which DFT may not use (36 atoms): 9 s on 4 vCPUs (AMD EPYC).", "The learned potential PET-OMat, screening and relaxations of candidate slabs, 5 runs: from 11 s (at most 96 atoms) to 16 min (at most 200 atoms, 8 faces) on 16 vCPUs (AMD EPYC), summing to 31 min.", "r²SCAN single point, 14 runs (spin-polarised): from 31 s (36 atoms, 60 k-points) to 71 min (108 atoms, 40 k-points, cell with vacuum) on 16 vCPUs, summing to 3.3 h.", "r²SCAN single point, 2 runs (spin-polarised, cell with vacuum): 21 min (108 atoms, 40 k-points) and 32 min (144 atoms, 25 k-points) on 32 vCPUs (Intel Xeon).", "r²SCAN relaxation in a fixed cell, 6 runs (spin-polarised, cell with vacuum): from 4.7 min (108 atoms, 12 k-points, 6 steps) to 53 min (72 atoms, 20 k-points, 16 steps) on 16 vCPUs, summing to 2.0 h.", "r²SCAN relaxation in a fixed cell (180 atoms, 12 k-points, spin-polarised, cell with vacuum, 35 steps): 88 min on 32 vCPUs (Intel Xeon).", "r²SCAN single point with band energies, 3 runs (spin-polarised): from 14 s (36 atoms, 18 k-points, bands at 1 k-point) to 66 min (180 atoms, 25 k-points, bands at 14 k-points, cell with vacuum) on 16 vCPUs, summing to 68 min.", "HSE06 single point with band energies, 3 runs (36 atoms, 18 k-points, spin-polarised): from 2.6 min to 3.5 min (both of those: bands at 1 k-point) on 32 vCPUs (Intel Xeon), summing to 8.8 min.", "PBEsol+U single point, 2 runs (36 atoms, 6 k-points, spin-polarised): 10 to 42 s each on 4 vCPUs.", "PBEsol+U search for the lowest filling of the orbitals (36 atoms, 6 k-points, spin-polarised, light settings): 2.0 min on 4 vCPUs (AMD EPYC).", "Together these used 191 vCPU-hours.", "These runs were for 4 cuts of its faces together."]}}